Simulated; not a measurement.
{"formula": "SrFeF4", "space_group": "I4/mcm", "property": "lattice thermal conductivity", "of": {"temperature_K": 300}, "method": {"name": "the phonons' Boltzmann equation with three-phonon, four-phonon and isotope scattering but none by spins, and wave-like tunnelling between branches, on forces from r²SCAN+U", "program": "The DFT code, phono3py 4.13 and FourPhonon 1.3, with our own scripts for the force constants", "known_error": "In our tests near 300 K, some in PBEsol, crystals that were too anharmonic for this method or had imaginary modes came out at 0.3 to 4 times the measured value."}, "notes": ["The crystal is taken as perfectly ordered, and any mixing of its elements on one kind of site, as in a solid solution, would usually lower the conductivity, and greatly if their masses differ widely.", "The forces are those of the antiferromagnetic state that was calculated, at 0 K. Heat that the spins carry is left out, and so is their scattering of phonons. That scattering would lower the lattice's part, above all where the spins are disordered. In our test at 300 K, MnF₂, MnO and MnTe, and NiO and Fe₂O₃ with a U, came out at 0.7 to 1.4 times their measured conductivities, but Cr₂O₃ at 3.4 times.", "Wavevectors q are in the reciprocal axes of the conventional cell.", "The remaining notes are on the crystal's structure and ground state.", "In our tests on five chlorides and bromides, the gap in r²SCAN with a U was up to 1.5 eV too narrow. We have tested no fluoride, whose gap may be several eV too narrow.", "r²SCAN+U can choose the wrong magnetic order, or give one to a crystal that really has none."], "caution": "Some of these results are doubtful; see the notes after them.", "values": {"conductivity_W_per_m_K": null}, "structure": {"cell": {"a": 5.697, "c": 10.898}, "sites": [["Sr", "4a", 0, 0, 0.25], ["Fe", "4d", 0, 0.5, 0], ["F", "16l", 0.1767, 0.6767, 0.1261]], "relaxed_in": "r²SCAN+U (U = 2.5 eV on Fe)", "starting_structure": "a calculated one from the Alexandria database"}, "ground_state": {"method": "r²SCAN+U", "program": "dft", "energy_above_hull_meV_per_atom": 58, "magnetic_order": "antiferromagnetic", "kind_of_order_is_decided_in_this_method": false}, "notes_on_the_results": {"notes": ["Those differ slightly, which adds to the error of any difference between the runs, and can by itself fail a check.", "The conductivity isn't settled, since at 300 K the calculated widths of its phonons are on average 9.8% of their frequencies, and we trust this perturbation theory only up to 8%. The fitted force constants give no imaginary phonon.", "The solution itself came to 1.19 W/(m K), as a mean over directions. That and the figures below may be far off, and count as no values. In our tests, crystals that were too anharmonic mostly came out at 0.4 to 0.9 times their measured conductivities, but CuI at 4 times. The force constants were fitted to the forces in 40 randomly displaced supercells, with Born charges found by perturbation theory with PBEsol+U, on the crystal as relaxed in that, with a U of 3.5 eV on Fe.", "By direction, the solution came to 1.17 W/(m K) in the plane of a and b, and 1.23 along c.", "The heat capacity is 2.50 MJ/(m³ K). In displacements as large as classical thermal motion's, the cubic forces are 25% of the harmonic ones. The strongest bonds set that figure, which says little of a loosely held atom. Over all the modes, most of which carry little heat, the phonons' widths are on average 9.8% of their frequencies. Four-phonon collisions make 22% of the scattering of those that carry the heat.", "Half of the heat is carried by phonons below 78 cm⁻¹, and nine tenths below 250, in a spectrum that reaches 524 and whose widest gap runs from 366 to 420. Half is carried by free paths of over 1.3 nm, in modes that hold 4.1% of the heat capacity. Half is carried by phonons that are faster than 2.1 km/s, and half by those that live longer than 0.67 ps. These medians follow whichever modes still carry the heat, so more scattering can raise them.", "By frequency, in steps of 50 cm⁻¹ from zero, the shares of the heat are 36, 24, 15, 6, 9, 3 and 4%, with 3% above 350. By branch, counted from the lowest at each wavevector, the first 6 carry 18, 13, 13, 4, 4 and 6%, and the other 30 together 42%.", "These are the 8 modes with the largest shares of the heat on this mesh of 810 wavevectors, each with its number of equivalent wavevectors, its frequency, speed and lifetime, and their joint share: branch 3 at q = (0, 0, 1/5), ×2, 34 cm⁻¹, 5.5 km/s, 9.2 ps, 3.9%; branch 1 at q = (1/9, 0, 1/5), ×8, 21 cm⁻¹, 2.4 km/s, 11 ps, 3.1%; branch 1 at q = (1/9, 1/9, 0), ×4, 20 cm⁻¹, 2.1 km/s, 23 ps, 2.7%; branch 1 at q = (1/9, 0, 0), ×4, 17 cm⁻¹, 2.6 km/s, 11 ps, 2.4%; branch 3 at q = (1/9, 0, 0), ×4, 29 cm⁻¹, 4.4 km/s, 3.5 ps, 2.2%; branch 2 at q = (1/9, 0, 0), ×4, 17 cm⁻¹, 2.6 km/s, 7.5 ps, 1.6%; branch 2 at q = (1/9, 0, 1/5), ×8, 23 cm⁻¹, 2.7 km/s, 3.8 ps, 1.4%; branch 3 at q = (1/9, 0, 1/5), ×8, 44 cm⁻¹, 4.7 km/s, 1.2 ps, 1.4%. The modes nearest Γ also stand for the longer waves that the mesh misses, so their shares, and those of the lowest frequencies, depend on the mesh. The four-phonon rates are sampled at random, so the lifetime and share of a mode that is scattered mostly that way can be far off.", "It would be 21% higher without four-phonon scattering, the same with one isotope of each element, and 1% lower by relaxation times, which treat every collision as resisting the flow. Tunnelling between modes gives 40% of it, or 0.48 W/(m K), which is left out of the shares of the heat above. Our own correction for the longest sound waves, which phono3py's mesh samples poorly, gives 5% of the conductivity. In grains of 100 nm, whose walls scatter every phonon, it is 1.14 W/(m K), or 96% as much. That includes 0.48 W/(m K) of tunnelling, which was calculated again with the walls' scattering added to the modes' widths. Of the heat in those grains, tunnelling aside, half is carried below 84 cm⁻¹ and nine tenths below 260, and the lowest three branches carry 40%. With tunnelling, the conductivity within such a grain is 1.12 W/(m K) along a, 1.12 along b and 1.17 along c. Tunnelling isn't calculated again for the mean values without four-phonon scattering and with one isotope of each element, but is held at 0.48 W/(m K).", "By the fitted force constants, the lowest optical mode at Γ is 53 cm⁻¹, with 98% of its kinetic energy on F; and the lowest mode of the waves that double the cell, at the zone-boundary point q = (0, 0, 1), is 26 cm⁻¹, with 82% of its kinetic energy on F and 18% on Sr. Under 40 cm⁻¹ the fit can be off by tens of cm⁻¹, and can hide a weak instability. A mode can be low because its atoms are heavy, so these shares needn't show which atom is held most loosely.", "At 300 K its phonons are strongly damped. Heat then also shifts their frequencies, which is left out, and can change the value by a third or more.", "A separate calculation of its harmonic spectrum, by frozen waves, found no imaginary mode at its own wavevectors.", "The remaining notes are on the crystal's structure and ground state.", "Another structure of this formula, one built by analogy with a form of BaFeF₄, in space group Cmc2_1, lies 24 meV per atom below the crystal.", "The magnetic order is undecided, since the lowest states are too close to rank with confidence."]}, "run_times": {"this_property": ["Drawing of randomly displaced supercells: 2 s on 4 vCPUs (AMD EPYC).", "r²SCAN+U single point, 35 runs (spin-polarised): from 34 s (72 atoms, 2 k-points) to 9.9 min (120 atoms, 6 k-points) on 16 vCPUs, summing to 96 min.", "r²SCAN+U single point, with its SCF unconverged, 5 runs (spin-polarised): from 11 min (96 atoms, 4 k-points) to 38 min (120 atoms, 6 k-points) on 16 vCPUs (AMD EPYC), summing to 1.9 h.", "r²SCAN+U single point, 7 runs (spin-polarised): from 19 min (120 atoms, 2 k-points) to 30 min (96 atoms, 4 k-points) on 32 vCPUs, summing to 2.8 h.", "r²SCAN+U single point, 2 runs (spin-polarised): 9.0 min (120 atoms, 1 k-point) and 15 min (96 atoms, 6 k-points) on 16 vCPUs (AMD EPYC).", "PBEsol+U single point, 5 runs (24 atoms, spin-polarised): from 9 s (16 k-points, light settings) to 26 s (128 k-points) on 4 vCPUs (AMD EPYC), summing to 72 s.", "PBEsol+U search for the lowest filling of the orbitals, 2 runs (24 atoms, 8 k-points, spin-polarised, light settings): 11 to 46 s each on 4 vCPUs (AMD EPYC).", "PBEsol+U relaxation (24 atoms, 36 k-points, spin-polarised, 5 steps): 11 s on 16 vCPUs (AMD EPYC).", "PBEsol+U single point with band energies, 2 runs (24 atoms, 128 k-points, spin-polarised): 16 s (bands at 42 k-points) and 20 s (bands at 21 k-points) on 16 vCPUs (AMD EPYC).", "PBEsol+U DFPT permittivity and Born charges with their ground state (24 atoms, 36 k-points, further k-points of its own for the field's response, spin-polarised): 44 s on 16 vCPUs (AMD EPYC).", "phono3py and FourPhonon, phonon Boltzmann transport with three-phonon scattering and randomly sampled four-phonon processes, after a fit of force constants to given forces (12 atoms, 810 three-phonon q-points): 3.8 min on 16 vCPUs (Intel Xeon).", "Together these used 152 vCPU-hours."]}}